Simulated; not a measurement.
{"series": "Ions by the loss of Me from SbMe2X, in the gas", "what_changes": "the ligand X", "about": "These values are gathered from the members' own records, and the series may have further members that aren't given here. A pair of members is compared in the methods that have both. The methods disagree on it if two put it in opposite orders, each by more than any stated margin, and it's otherwise too close to tell if one is within that margin. Signs are counted likewise. A percentage is null where the mean size is within the margin. Agreement between methods doesn't show that they're right.", "quantities": [{"quantity": "the threshold at 0 K of dissociative attachment, with the electron on what is lost, in eV", "methods_and_checks": ["A threshold is the least energy that an electron has to bring for the parts at rest, with no barrier or resonance calculated, and a negative one means that the step gives out energy. Single points in PySCF, in a triple-zeta basis with diffuse functions (quadruple zeta for CCSD(T)), on ωB97X-D3(BJ) structures, with a shared spin–orbit shift and, unless the value is vertical, zero-point energy. A member may never have been made. Each ion has the lowest form that any start reached. Other isomers weren't searched for, and may lie lower. Thresholds of attachment aren't checked against measurements."], "members": [{"member": "e⁻ + SbHMe2 → SbHMe + CH3⁻ (X = H)", "ωB97M-V": 2.4, "PBE0-D3(BJ)": 2.49, "r²SCAN-D4": 2.37, "B2GP-PLYP-D3(BJ)": 2.44, "CCSD(T)": 2.37}, {"member": "e⁻ + SbMe3 → SbMe2 + CH3⁻ (X = Me)", "ωB97M-V": 2.45, "PBE0-D3(BJ)": 2.53, "r²SCAN-D4": 2.42, "B2GP-PLYP-D3(BJ)": 2.49, "CCSD(T)": 2.44}, {"member": "e⁻ + SbMe2(iPr) → SbMe(iPr) + CH3⁻ (X = iPr, isopropyl)", "ωB97M-V": 2.49, "PBE0-D3(BJ)": 2.56, "r²SCAN-D4": 2.44, "B2GP-PLYP-D3(BJ)": 2.52, "CCSD(T)": 2.47}, {"member": "e⁻ + SbMe2(tBu) → SbMe(tBu) + CH3⁻ (X = tBu, tert-butyl)", "ωB97M-V": 2.48, "PBE0-D3(BJ)": 2.55, "r²SCAN-D4": 2.43, "B2GP-PLYP-D3(BJ)": 2.51, "CCSD(T)": 2.46}, {"member": "e⁻ + SbMe2Ph → SbMePh + CH3⁻ (X = Ph)", "ωB97M-V": 2.42, "PBE0-D3(BJ)": 2.48, "r²SCAN-D4": 2.34, "B2GP-PLYP-D3(BJ)": 2.49, "CCSD(T)": 2.4}, {"member": "e⁻ + SbMe2(NCO) → SbMe(NCO) + CH3⁻ (X = NCO, isocyanato)", "ωB97M-V": 2.48, "PBE0-D3(BJ)": 2.55, "r²SCAN-D4": 2.44, "B2GP-PLYP-D3(BJ)": 2.52, "CCSD(T)": 2.47}, {"member": "e⁻ + SbMe2(NHMe) → SbMe(NHMe) + CH3⁻ (X = NHMe, methylamido)", "ωB97M-V": 2.4, "PBE0-D3(BJ)": 2.46, "r²SCAN-D4": 2.33, "B2GP-PLYP-D3(BJ)": 2.42, "CCSD(T)": 2.41}, {"member": "e⁻ + SbMe2(NHtBu) → SbMe(NHtBu) + CH3⁻ (X = NHtBu, tert-butylamido)", "ωB97M-V": 2.39, "PBE0-D3(BJ)": 2.45, "r²SCAN-D4": 2.33, "B2GP-PLYP-D3(BJ)": 2.42, "CCSD(T)": 2.39}, {"member": "e⁻ + SbMe2(NEtMe) → SbMe(NEtMe) + CH3⁻ (X = NEtMe, ethylmethylamido)", "ωB97M-V": 2.4, "PBE0-D3(BJ)": 2.45, "r²SCAN-D4": 2.32, "B2GP-PLYP-D3(BJ)": 2.42, "CCSD(T)": 2.39}, {"member": "e⁻ + SbMe2(NEt2) → SbMe(NEt2) + CH3⁻ (X = NEt2, diethylamido)", "ωB97M-V": 2.39, "PBE0-D3(BJ)": 2.43, "r²SCAN-D4": 2.3, "B2GP-PLYP-D3(BJ)": 2.4, "CCSD(T)": 2.37}, {"member": "e⁻ + SbMe2(NiPr2) → SbMe(NiPr2) + CH3⁻ (X = NiPr2, diisopropylamido)", "ωB97M-V": 2.43, "PBE0-D3(BJ)": 2.47, "r²SCAN-D4": 2.33, "B2GP-PLYP-D3(BJ)": 2.44}, {"member": "e⁻ + SbMe2(OiPr) → SbMe(OiPr) + CH3⁻ (X = OiPr, isopropoxo)", "ωB97M-V": 2.46, "PBE0-D3(BJ)": 2.53, "r²SCAN-D4": 2.41, "B2GP-PLYP-D3(BJ)": 2.49, "CCSD(T)": 2.45}, {"member": "e⁻ + SbMe2(OSiMe3) → SbMe(OSiMe3) + CH3⁻ (X = OSiMe3, trimethylsiloxo)", "ωB97M-V": 2.48, "PBE0-D3(BJ)": 2.56, "r²SCAN-D4": 2.44, "B2GP-PLYP-D3(BJ)": 2.52, "CCSD(T)": 2.48}, {"member": "e⁻ + SbMe2(SMe) → SbMe(SMe) + CH3⁻ (X = SMe, methanethiolato)", "ωB97M-V": 2.35, "PBE0-D3(BJ)": 2.42, "r²SCAN-D4": 2.29, "B2GP-PLYP-D3(BJ)": 2.38, "CCSD(T)": 2.35}], "agreement": {"margin": 0.05, "all methods": {"on_each_member's_sign": {"agree": 14, "disagree": 0}, "on_each_pair's_order": {"agree": 30, "disagree": 0, "too_close_to_tell": 61}}, "PBE0-D3(BJ) against ωB97M-V": {"on_each_member's_sign": {"agree": 14, "disagree": 0}, "on_each_pair's_order": {"agree": 38, "disagree": 0, "too_close_to_tell": 53}, "mean_difference": 0.065, "mean_absolute_difference_as_percent_of_the_mean_size": 2.7, "mean_absolute_difference_in_changes_between_members_as_percent_of_their_mean_size": 32.5}, "r²SCAN-D4 against ωB97M-V": {"on_each_member's_sign": {"agree": 14, "disagree": 0}, "on_each_pair's_order": {"agree": 37, "disagree": 0, "too_close_to_tell": 54}, "mean_difference": -0.0593, "mean_absolute_difference_as_percent_of_the_mean_size": 2.4, "mean_absolute_difference_in_changes_between_members_as_percent_of_their_mean_size": 50.6}, "B2GP-PLYP-D3(BJ) against ωB97M-V": {"on_each_member's_sign": {"agree": 14, "disagree": 0}, "on_each_pair's_order": {"agree": 35, "disagree": 0, "too_close_to_tell": 56}, "mean_difference": 0.0314, "mean_absolute_difference_as_percent_of_the_mean_size": 1.3, "mean_absolute_difference_in_changes_between_members_as_percent_of_their_mean_size": 31.9}, "CCSD(T) against ωB97M-V": {"on_each_member's_sign": {"agree": 13, "disagree": 0}, "on_each_pair's_order": {"agree": 34, "disagree": 0, "too_close_to_tell": 44}, "mean_difference": -0.0108, "mean_absolute_difference_as_percent_of_the_mean_size": 0.5, "mean_absolute_difference_in_changes_between_members_as_percent_of_their_mean_size": 24.3}}}, {"quantity": "the threshold at 0 K of dissociative ionisation, in eV", "methods_and_checks": ["A threshold is the least energy that an electron has to bring for the parts at rest, with no barrier or resonance calculated, and a negative one means that the step gives out energy. Single points in PySCF, in a triple-zeta basis with diffuse functions (quadruple zeta for CCSD(T)), on ωB97X-D3(BJ) structures, with a shared spin–orbit shift and, unless the value is vertical, zero-point energy. A member may never have been made. Each ion has the lowest form that any start reached. Other isomers weren't searched for, and may lie lower. The check that follows covers only the members that are marked as within it. On 16 measured thresholds of dissociative ionisation (of halomethanes, three hydrides and three carbonyls), ωB97M-V is off by a mean of 0.25 eV (2.1%), which passes the limit of 3% that was set beforehand, as do its trends."], "members": [{"member": "e⁻ + SbHMe2 → SbHMe⁺ + CH3 + 2 e⁻ (X = H)", "ωB97M-V": 10.45, "PBE0-D3(BJ)": 10.47, "r²SCAN-D4": 10.41, "B2GP-PLYP-D3(BJ)": 10.38, "CCSD(T)": 10.41}, {"member": "e⁻ + SbMe3 → SbMe2⁺ + CH3 + 2 e⁻ (X = Me)", "ωB97M-V": 9.98, "PBE0-D3(BJ)": 9.97, "r²SCAN-D4": 9.89, "B2GP-PLYP-D3(BJ)": 9.91, "CCSD(T)": 9.99}, {"member": "e⁻ + SbMe2(iPr) → SbMe(iPr)⁺ + CH3 + 2 e⁻ (X = iPr, isopropyl)", "ωB97M-V": 9.75, "PBE0-D3(BJ)": 9.67, "r²SCAN-D4": 9.57, "B2GP-PLYP-D3(BJ)": 9.7, "CCSD(T)": 9.79}, {"member": "e⁻ + SbMe2(tBu) → SbMe(tBu)⁺ + CH3 + 2 e⁻ (X = tBu, tert-butyl)", "ωB97M-V": 9.7, "PBE0-D3(BJ)": 9.61, "r²SCAN-D4": 9.5, "B2GP-PLYP-D3(BJ)": 9.64, "CCSD(T)": 9.74}, {"member": "e⁻ + SbMe2Ph → SbMePh⁺ + CH3 + 2 e⁻ (X = Ph)", "ωB97M-V": 9.54, "PBE0-D3(BJ)": 9.43, "r²SCAN-D4": 9.3, "B2GP-PLYP-D3(BJ)": 9.39, "CCSD(T)": 9.53}, {"member": "e⁻ + SbMe2(NCO) → SbMe(NCO)⁺ + CH3 + 2 e⁻ (X = NCO, isocyanato)", "ωB97M-V": 10.29, "PBE0-D3(BJ)": 10.24, "r²SCAN-D4": 10.1, "B2GP-PLYP-D3(BJ)": 10.2, "CCSD(T)": 10.28}, {"member": "e⁻ + SbMe2(NHMe) → SbMe(NHMe)⁺ + CH3 + 2 e⁻ (X = NHMe, methylamido)", "ωB97M-V": 9.02, "PBE0-D3(BJ)": 8.94, "r²SCAN-D4": 8.77, "B2GP-PLYP-D3(BJ)": 8.85, "CCSD(T)": 8.96}, {"member": "e⁻ + SbMe2(NHtBu) → SbMe(NHtBu)⁺ + CH3 + 2 e⁻ (X = NHtBu, tert-butylamido)", "ωB97M-V": 8.82, "PBE0-D3(BJ)": 8.71, "r²SCAN-D4": 8.54, "B2GP-PLYP-D3(BJ)": 8.63, "CCSD(T)": 8.75}, {"member": "e⁻ + SbMe2(NEtMe) → SbMe(NEtMe)⁺ + CH3 + 2 e⁻ (X = NEtMe, ethylmethylamido)", "ωB97M-V": 8.79, "PBE0-D3(BJ)": 8.67, "r²SCAN-D4": 8.47, "B2GP-PLYP-D3(BJ)": 8.58, "CCSD(T)": 8.68}, {"member": "e⁻ + SbMe2(NEt2) → SbMe(NEt2)⁺ + CH3 + 2 e⁻ (X = NEt2, diethylamido)", "ωB97M-V": 8.72, "PBE0-D3(BJ)": 8.6, "r²SCAN-D4": 8.4, "B2GP-PLYP-D3(BJ)": 8.5, "CCSD(T)": 8.61}, {"member": "e⁻ + SbMe2(NiPr2) → SbMe(NiPr2)⁺ + CH3 + 2 e⁻ (X = NiPr2, diisopropylamido)", "ωB97M-V": 8.68, "PBE0-D3(BJ)": 8.55, "r²SCAN-D4": 8.35, "B2GP-PLYP-D3(BJ)": 8.42}, {"member": "e⁻ + SbMe2(OiPr) → SbMe(OiPr)⁺ + CH3 + 2 e⁻ (X = OiPr, isopropoxo)", "ωB97M-V": 9.55, "PBE0-D3(BJ)": 9.48, "r²SCAN-D4": 9.32, "B2GP-PLYP-D3(BJ)": 9.41, "CCSD(T)": 9.52}, {"member": "e⁻ + SbMe2(OSiMe3) → SbMe(OSiMe3)⁺ + CH3 + 2 e⁻ (X = OSiMe3, trimethylsiloxo)", "ωB97M-V": 9.6, "PBE0-D3(BJ)": 9.53, "r²SCAN-D4": 9.39, "B2GP-PLYP-D3(BJ)": 9.48, "CCSD(T)": 9.59}, {"member": "e⁻ + SbMe2(SMe) → SbMe(SMe)⁺ + CH3 + 2 e⁻ (X = SMe, methanethiolato)", "ωB97M-V": 9.44, "PBE0-D3(BJ)": 9.35, "r²SCAN-D4": 9.19, "B2GP-PLYP-D3(BJ)": 9.29, "CCSD(T)": 9.4}], "agreement": {"margin": 0.05, "all methods": {"on_each_member's_sign": {"agree": 14, "disagree": 0}, "on_each_pair's_order": {"agree": 86, "disagree": 0, "too_close_to_tell": 5}}, "PBE0-D3(BJ) against ωB97M-V": {"on_each_member's_sign": {"agree": 14, "disagree": 0}, "on_each_pair's_order": {"agree": 86, "disagree": 0, "too_close_to_tell": 5}, "mean_difference": -0.0793, "mean_absolute_difference_as_percent_of_the_mean_size": 0.9, "mean_absolute_difference_in_changes_between_members_as_percent_of_their_mean_size": 7.0}, "r²SCAN-D4 against ωB97M-V": {"on_each_member's_sign": {"agree": 14, "disagree": 0}, "on_each_pair's_order": {"agree": 86, "disagree": 0, "too_close_to_tell": 5}, "mean_difference": -0.224, "mean_absolute_difference_as_percent_of_the_mean_size": 2.4, "mean_absolute_difference_in_changes_between_members_as_percent_of_their_mean_size": 14.0}, "B2GP-PLYP-D3(BJ) against ωB97M-V": {"on_each_member's_sign": {"agree": 14, "disagree": 0}, "on_each_pair's_order": {"agree": 86, "disagree": 0, "too_close_to_tell": 5}, "mean_difference": -0.139, "mean_absolute_difference_as_percent_of_the_mean_size": 1.5, "mean_absolute_difference_in_changes_between_members_as_percent_of_their_mean_size": 11.5}, "CCSD(T) against ωB97M-V": {"on_each_member's_sign": {"agree": 13, "disagree": 0}, "on_each_pair's_order": {"agree": 74, "disagree": 0, "too_close_to_tell": 4}, "mean_difference": -0.0308, "mean_absolute_difference_as_percent_of_the_mean_size": 0.5, "mean_absolute_difference_in_changes_between_members_as_percent_of_their_mean_size": 8.7}}}, {"quantity": "the threshold at 0 K of dissociative attachment, with the electron on what remains, in eV", "methods_and_checks": ["A threshold is the least energy that an electron has to bring for the parts at rest, with no barrier or resonance calculated, and a negative one means that the step gives out energy. Single points in PySCF, in a triple-zeta basis with diffuse functions (quadruple zeta for CCSD(T)), on ωB97X-D3(BJ) structures, with a shared spin–orbit shift and, unless the value is vertical, zero-point energy. A member may never have been made. Each ion has the lowest form that any start reached. Other isomers weren't searched for, and may lie lower. Thresholds of attachment aren't checked against measurements."], "members": [{"member": "e⁻ + SbHMe2 → SbHMe⁻ + CH3 (X = H)", "ωB97M-V": 1.39, "PBE0-D3(BJ)": 1.39, "r²SCAN-D4": 1.24, "B2GP-PLYP-D3(BJ)": 1.39, "CCSD(T)": 1.33}, {"member": "e⁻ + SbMe3 → SbMe2⁻ + CH3 (X = Me)", "ωB97M-V": 1.67, "PBE0-D3(BJ)": 1.68, "r²SCAN-D4": 1.52, "B2GP-PLYP-D3(BJ)": 1.64, "CCSD(T)": 1.6}, {"member": "e⁻ + SbMe2(iPr) → SbMe(iPr)⁻ + CH3 (X = iPr, isopropyl)", "ωB97M-V": 1.58, "PBE0-D3(BJ)": 1.58, "r²SCAN-D4": 1.41, "B2GP-PLYP-D3(BJ)": 1.55, "CCSD(T)": 1.5}, {"member": "e⁻ + SbMe2(tBu) → SbMe(tBu)⁻ + CH3 (X = tBu, tert-butyl)", "ωB97M-V": 1.52, "PBE0-D3(BJ)": 1.53, "r²SCAN-D4": 1.36, "B2GP-PLYP-D3(BJ)": 1.5, "CCSD(T)": 1.44}, {"member": "e⁻ + SbMe2Ph → SbMePh⁻ + CH3 (X = Ph)", "ωB97M-V": 1.26, "PBE0-D3(BJ)": 1.19, "r²SCAN-D4": 0.97, "B2GP-PLYP-D3(BJ)": 1.2, "CCSD(T)": 1.16}, {"member": "e⁻ + SbMe2(NCO) → SbMe(NCO)⁻ + CH3 (X = NCO, isocyanato)", "ωB97M-V": 1.01, "PBE0-D3(BJ)": 1.04, "r²SCAN-D4": 0.93, "B2GP-PLYP-D3(BJ)": 0.99, "CCSD(T)": 0.95}, {"member": "e⁻ + SbMe2(NHMe) → SbMe(NHMe)⁻ + CH3 (X = NHMe, methylamido)", "ωB97M-V": 1.58, "PBE0-D3(BJ)": 1.59, "r²SCAN-D4": 1.44, "B2GP-PLYP-D3(BJ)": 1.56, "CCSD(T)": 1.52}, {"member": "e⁻ + SbMe2(NHtBu) → SbMe(NHtBu)⁻ + CH3 (X = NHtBu, tert-butylamido)", "ωB97M-V": 1.53, "PBE0-D3(BJ)": 1.52, "r²SCAN-D4": 1.36, "B2GP-PLYP-D3(BJ)": 1.5, "CCSD(T)": 1.45}, {"member": "e⁻ + SbMe2(NEtMe) → SbMe(NEtMe)⁻ + CH3 (X = NEtMe, ethylmethylamido)", "ωB97M-V": 1.52, "PBE0-D3(BJ)": 1.53, "r²SCAN-D4": 1.37, "B2GP-PLYP-D3(BJ)": 1.51, "CCSD(T)": 1.46}, {"member": "e⁻ + SbMe2(NEt2) → SbMe(NEt2)⁻ + CH3 (X = NEt2, diethylamido)", "ωB97M-V": 1.48, "PBE0-D3(BJ)": 1.47, "r²SCAN-D4": 1.29, "B2GP-PLYP-D3(BJ)": 1.45, "CCSD(T)": 1.41}, {"member": "e⁻ + SbMe2(NiPr2) → SbMe(NiPr2)⁻ + CH3 (X = NiPr2, diisopropylamido)", "ωB97M-V": 1.47, "PBE0-D3(BJ)": 1.47, "r²SCAN-D4": 1.3, "B2GP-PLYP-D3(BJ)": 1.46}, {"member": "e⁻ + SbMe2(OiPr) → SbMe(OiPr)⁻ + CH3 (X = OiPr, isopropoxo)", "ωB97M-V": 1.49, "PBE0-D3(BJ)": 1.5, "r²SCAN-D4": 1.37, "B2GP-PLYP-D3(BJ)": 1.48, "CCSD(T)": 1.44}, {"member": "e⁻ + SbMe2(OSiMe3) → SbMe(OSiMe3)⁻ + CH3 (X = OSiMe3, trimethylsiloxo)", "ωB97M-V": 1.39, "PBE0-D3(BJ)": 1.42, "r²SCAN-D4": 1.28, "B2GP-PLYP-D3(BJ)": 1.39, "CCSD(T)": 1.33}, {"member": "e⁻ + SbMe2(SMe) → SbMe(SMe)⁻ + CH3 (X = SMe, methanethiolato)", "ωB97M-V": 1.11, "PBE0-D3(BJ)": 1.12, "r²SCAN-D4": 0.96, "B2GP-PLYP-D3(BJ)": 1.08, "CCSD(T)": 1.05}], "agreement": {"margin": 0.05, "all methods": {"on_each_member's_sign": {"agree": 14, "disagree": 0}, "on_each_pair's_order": {"agree": 62, "disagree": 0, "too_close_to_tell": 29}}, "PBE0-D3(BJ) against ωB97M-V": {"on_each_member's_sign": {"agree": 14, "disagree": 0}, "on_each_pair's_order": {"agree": 68, "disagree": 0, "too_close_to_tell": 23}, "mean_difference": 0.00214, "mean_absolute_difference_as_percent_of_the_mean_size": 1.1, "mean_absolute_difference_in_changes_between_members_as_percent_of_their_mean_size": 11.2}, "r²SCAN-D4 against ωB97M-V": {"on_each_member's_sign": {"agree": 14, "disagree": 0}, "on_each_pair's_order": {"agree": 64, "disagree": 0, "too_close_to_tell": 27}, "mean_difference": -0.157, "mean_absolute_difference_as_percent_of_the_mean_size": 11.0, "mean_absolute_difference_in_changes_between_members_as_percent_of_their_mean_size": 23.9}, "B2GP-PLYP-D3(BJ) against ωB97M-V": {"on_each_member's_sign": {"agree": 14, "disagree": 0}, "on_each_pair's_order": {"agree": 69, "disagree": 0, "too_close_to_tell": 22}, "mean_difference": -0.0214, "mean_absolute_difference_as_percent_of_the_mean_size": 1.5, "mean_absolute_difference_in_changes_between_members_as_percent_of_their_mean_size": 8.5}, "CCSD(T) against ωB97M-V": {"on_each_member's_sign": {"agree": 13, "disagree": 0}, "on_each_pair's_order": {"agree": 63, "disagree": 0, "too_close_to_tell": 15}, "mean_difference": -0.0685, "mean_absolute_difference_as_percent_of_the_mean_size": 4.8, "mean_absolute_difference_in_changes_between_members_as_percent_of_their_mean_size": 6.9}}}]}